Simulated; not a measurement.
{"formula": "SrMg9Pd3", "space_group": "C2/m", "property": "relaxed structure and formation energy", "method": {"name": "r²SCAN", "program": "dft", "known_error": "On alloys and other crystals with few anions or none in our tests, it missed measured formation enthalpies by 0.05 eV per atom and volumes by 1.5% on average. Its competing phases and elements may have used any of our builds. Put on one zero, their energies agreed within 0.13 meV per atom in nine of ten, but about one magnetic run in fifty ended in another state."}, "notes": ["A learned potential took the relaxation's first steps, and DFT finished it. No distortion of lower symmetry was looked for, except any that an order of spins or orbitals brings, so the crystal may be unstable against one.", "The hull is built from a list of measured and predicted phases of these elements, in the same method. Most of those were relaxed by a learned potential and then loosely by DFT, which in a few left the potential's cell as it was.", "In our tests the cohesive energies of 22 transition metals missed by 0.4 eV per atom on average, and a compound carries its elements' errors in proportion.", "The states at the Fermi level are averaged over about 0.1 eV.", "A label such as Mg1 counts that element's sites, in the structure's order.", "The formation energy is relative to fcc Sr (ferromagnetic in r²SCAN, unlike the real metal; the moments lower that metal by about 8 meV per Sr atom), hcp Mg and fcc Pd (ferromagnetic in r²SCAN, unlike the real metal; the moments lower that metal by about 10 meV per Pd atom).", "Our list of phases has no other structure of this formula, so none was compared."], "values": {"formation_energy_eV_per_atom": -0.359, "energy_above_hull_meV_per_atom": 41, "cohesive_energy_eV_per_atom": 2.63, "band_gap_eV": 0.0, "states_at_fermi_level_per_eV_per_atom": 0.42, "unenhanced_sommerfeld_coefficient_mJ_per_K2_per_mol_of_atoms": 0.98, "density_g_per_cm3": 3.84, "volume_Å3_per_atom": 20.81, "magnetic_order": "none", "dimensions_of_bonding": 3, "is_polar": false, "nearest_neighbours_Å": {"Mg–Pd": 2.76, "Sr–Mg": 3.37}, "neighbours": {"Sr": "14 Mg at 3.37 to 3.64 Å and 6 Pd (2 at 3.70 and 4 at 3.81 Å)", "Mg1": "2 Pd at 2.82 Å, 8 Mg (4 at 2.95 and 4 at 3.11 Å) and 2 Sr at 3.64 Å [icosahedron]", "Mg2": "3 Pd (1 at 2.76 and 2 at 2.82 Å), 7 Mg at 2.95 to 3.26 Å and 2 Sr at 3.53 and 3.62 Å [distorted icosahedron]", "Mg3": "3 Pd (1 at 2.80, 1 at 2.84 and 1 at 3.14 Å), 10 Mg at 2.97 to 3.71 Å and 1 Sr at 3.37 Å", "Pd1": "10 Mg (6 at 2.82 and 4 at 3.14 Å) and 2 Sr at 3.70 Å [icosahedron]", "Pd2": "8 Mg at 2.76 to 2.84 Å, 2 Pd at 2.82 Å and 2 Sr at 3.81 Å [icosahedron]"}, "lowest_mixture_of_other_formulas": [{"formula": "Mg5Pd2", "space_group": "P6_3/mmc", "share_of_atoms": 0.754, "formation_energy_eV_per_atom": -0.468, "structure_is_from": "the Materials Project"}, {"formula": "SrMg2", "space_group": "P6_3/mmc", "share_of_atoms": 0.185, "formation_energy_eV_per_atom": -0.111, "structure_is_from": "the Materials Project"}, {"formula": "SrMg2Pd", "space_group": "Cmcm", "share_of_atoms": 0.061, "formation_energy_eV_per_atom": -0.445, "structure_is_from": "the Materials Project"}], "energy_above_that_mixture_meV_per_atom": 41}, "structure": {"cell": {"a": 5.644, "b": 14.15, "c": 7.286, "beta": 111.63}, "sites": [["Sr", "2a", 0, 0, 0], ["Mg", "2c", 0, 0, 0.5], ["Mg", "8j", 0.0931, 0.3848, 0.2178], ["Mg", "8j", 0.1624, 0.179, 0.3284], ["Pd", "2d", 0, 0.5, 0.5], ["Pd", "4e", 0.25, 0.25, 0]], "relaxed_in": "r²SCAN", "before_relaxation": {"source": "a calculated one from the Alexandria database", "space_group": "C2/m", "cell": {"a": 5.682, "b": 14.347, "c": 7.247, "beta": 111.34}, "sites": [["Sr", "2a", 0, 0, 0], ["Mg", "2c", 0, 0, 0.5], ["Mg", "8j", 0.0924, 0.3847, 0.2195], ["Mg", "8j", 0.1574, 0.179, 0.3282], ["Pd", "2d", 0, 0.5, 0.5], ["Pd", "4e", 0.25, 0.25, 0]]}}, "notes_on_the_results": {"notes": ["The relaxed crystal is itself among the listed phases, one from Alexandria.", "No moments survive from a start with parallel spins."]}, "run_times": {"relaxation_and_ground_state": ["The learned potential PET-MAD, first guess at the structure, which DFT may not use (13 atoms): 14 s on 4 vCPUs (AMD EPYC).", "r²SCAN single point, 2 runs (13 atoms): 22 s (160 k-points, light settings) and 24 s (45 k-points, spin-polarised) on 4 vCPUs (AMD EPYC).", "r²SCAN single point, 2 runs (13 atoms): 12 s (160 k-points, spin-polarised, light settings) and 14 s (375 k-points) on 16 vCPUs (AMD EPYC).", "r²SCAN relaxation, 2 runs (13 atoms): 8 s (192 k-points, 5 steps) and 26 s (375 k-points, 4 steps) on 16 vCPUs (AMD EPYC).", "r²SCAN single point with band energies (13 atoms, 192 k-points, bands at 243 k-points): 14 s on 16 vCPUs (AMD EPYC).", "Together these used 24 vCPU-minutes."]}}